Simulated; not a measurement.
{"formula": "AlIrBr6", "space_group": "C2", "property": "band gap", "method": {"name": "HSE06, without phonons or spin–orbit coupling, but for the values that name the coupling", "program": "dft", "known_error": "In our tests on nine compounds of Pd, Pt or Ir without moments, none an oxide, fluoride or chloride, HSE06 missed the measured gap by 0.3 eV on average, either way."}, "notes": ["If this gap lies between the filled and the empty d levels of Ir, excitations within that shell can absorb light far below it.", "The change that spin–orbit coupling makes to the gap is from HSE06 made self-consistent with it.", "Coordinates of k are in the reciprocal axes of the conventional cell."], "values": {"band_gap_eV": 3.21, "gap_type": "indirect", "valence_top_at": "zone-boundary point k = (0, 1, 0)", "conduction_bottom_at": "zone-boundary point k = (0.5, 0.5, 0)", "least_direct_gap_eV": 3.28, "least_direct_gap_at": "zone-boundary point k = (0.5, 0.5, 0)", "band_gap_with_spin_orbit_eV": 3.18, "least_direct_gap_with_spin_orbit_eV": 3.23}, "structure": {"cell": {"a": 6.329, "b": 10.954, "c": 6.439, "beta": 108.27}, "sites": [["Al", "2a", 0, 0, 0], ["Ir", "2a", 0, 0.3335, 0], ["Br", "4c", 0.2211, 0.1674, 0.2335], ["Br", "4c", 0.2494, 0.3424, 0.7687], ["Br", "4c", 0.2482, 0.4908, 0.2311]], "relaxed_in": "r²SCAN+rVV10", "starting_structure": "a guess, made by putting other elements into another crystal's structure, and relaxing or resizing it with learned potentials"}, "ground_state": {"method": "r²SCAN+rVV10", "program": "dft", "energy_above_hull_meV_per_atom": 0, "band_gap_eV": 2.17, "band_gap_with_spin_orbit_eV": 2.13, "magnetic_order": "none"}, "run_times": {"this_property": ["HSE06 single point with band energies, 2 runs (8 atoms): 12 s (3×3×3 k-mesh, bands at 2 k-points) and 19 s (45 k-points, bands at 9 k-points) on 16 vCPUs (Intel Xeon).", "HSE06+SOC single point with band energies (8 atoms, 3×3×3 k-mesh, bands at 2 k-points): 1.7 min on 16 vCPUs (Intel Xeon).", "Together these used 35 vCPU-minutes."]}}